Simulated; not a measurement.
{"formula": "EuPt2H6", "space_group": "P4/mmm", "property": "magnetic ground state among collinear orders", "method": {"name": "r²SCAN", "program": "dft", "known_error": "On compounds whose moments are Eu's in our tests, it told rightly whether a magnet has a net moment or is an antiferromagnet in 40 of 65, gave a net moment to 25 of the 51 antiferromagnets, and gave moments to all 6 that have no magnetic order. Its competing phases and elements may have used any of our builds. Put on one zero, their energies agreed within 0.13 meV per atom in nine of ten, but about one magnetic run in fifty ended in another state."}, "notes": ["The moments are spins alone, and a site's is that within a sphere whose radius is about 0.4 of its atom's shortest bond.", "The values with spin–orbit coupling rest on a further run, with no atom moved and the spins started along c. All the others leave it out.", "r²SCAN puts Eu's filled 4f levels too high, which narrows the gap of a compound of divalent Eu or closes it, and its volume can be 5% too small.", "r²SCAN can choose the wrong magnetic order in a metal."], "caution": "Some of these results are doubtful; see the notes after them.", "values": {"magnetic_order": "antiferromagnetic", "kind_of_order_is_decided_in_this_method": true, "net_moment_μB_per_formula_unit": 0.0, "site_moments_μB": {"Eu": [6.63, -6.63]}, "with_spin_orbit": {"sizes_of_spin_moments_μB": {"Eu": 6.58}}, "without_it_on_the_same_k_points": {"sizes_of_spin_moments_μB": {"Eu": 6.62}}, "list_of_orders": [{"order": "the ground state's order (spins opposed in all of the Eu–Eu pairs at 3.66 Å and all at 7.09 Å)", "energy_meV_per_magnetic_atom": -6.0}, {"order": "spins opposed in half of the Eu–Eu pairs at 3.66 Å and all at 7.09 Å", "energy_meV_per_magnetic_atom": -4.4}, {"order": "spins opposed in none of the Eu–Eu pairs at 3.66 Å and all at 7.09 Å", "energy_meV_per_magnetic_atom": -4.4}, {"order": "spins opposed in all of the Eu–Eu pairs at 3.66 Å and none at 7.09 Å", "energy_meV_per_magnetic_atom": -1.5}, {"order": "parallel spins", "energy_meV_per_magnetic_atom": 0}]}, "structure": {"cell": {"a": 3.666, "c": 7.076}, "sites": [["Eu", "1a", 0, 0, 0], ["Pt", "2h", 0.5, 0.5, 0.2579], ["H", "1c", 0.5, 0.5, 0], ["H", "1d", 0.5, 0.5, 0.5], ["H", "4i", 0, 0.5, 0.2646]], "relaxed_in": "r²SCAN", "starting_structure": "a calculated one, made by putting other elements into a structure from the Materials Project or the Crystallography Open Database and relaxing it with the learned potential PET-OMat"}, "ground_state": {"method": "r²SCAN", "program": "dft", "energy_above_hull_meV_per_atom": 61}, "notes_on_the_results": {"notes": ["By their coarse meshes of k-points, the list's energies can be several meV off.", "Spins are opposed in all of the Eu–Eu pairs at 3.67 Å and in none at 5.18 Å. The spins form alternating (111) layers, 2.4 Å apart.", "This is the lowest state found from six collinear starts. The list's distances and energies, per Eu, are from rougher runs with fewer k-points, on the structure relaxed from parallel spins. With the two compared states relaxed and with the full k-points, this state lies 4.0 meV per Eu below parallel spins. The list leaves out further states, from −0.4 up.", "Spin–orbit coupling takes the ground state's density of states at the Fermi level from 0.27 to 0.34 per eV per atom."]}}